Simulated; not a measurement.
{"formula": "Tl3NdAc2Te6", "space_group": "C2/m", "property": "relaxed structure and formation energy", "method": {"name": "r²SCAN+rVV10", "program": "our DFT code", "known_error": "On compounds with a large volume per atom in our tests, it missed measured formation enthalpies by 0.06 eV per atom and volumes by 1.7% on average."}, "notes": ["A learned potential took the relaxation's first steps, and DFT finished it. No distortion of lower symmetry was looked for, except any that an order of spins or orbitals brings, so the crystal may be unstable against one.", "The values with spin–orbit coupling rest on a further run, with no atom moved. All the others leave it out. In our tests on six compounds, our DFT code and VASP differed by 0.01 eV per atom on average in the coupling's effect on the formation energy.", "The hull is built from a list of measured and predicted phases of these elements, in the same method. Most of those were relaxed by a learned potential and then loosely by DFT, which in a few left the potential's cell as it was.", "A label such as Tl1 counts that element's sites, in the structure's order.", "Our list of phases has no other structure of this formula, so none was compared.", "Nd is calculated as trivalent, with its 4f electrons held in the core, so their moment and levels are left out. Its PAW file is pslibrary's, regenerated with an added f projector that was set by agreement with VASP.", "Holding 4f in the core leaves false steps in formation energy from one lanthanide to the next. The energy above the hull mostly cancels these steps. A frozen 4f shell overstates the lanthanides' contraction. In our r²SCAN tests against measured cells, insulators' volumes were typically 2% too large with Pr or Nd and 1 to 2% too small with Dy to Tm, against 0.5% too large with Y, La or Lu.", "Actinium has no stable isotope, so this crystal is radioactive.", "The gap in r²SCAN+rVV10 is typically 20 to 30% too narrow, by our tests.", "With spin–orbit coupling a gap in r²SCAN+rVV10 is usually too narrow, so it needn't be nearer the real one than the gap without.", "Its values with spin–orbit coupling are our DFT code's without it, plus the changes that VASP finds in r²SCAN, since our DFT code can't add it with our PAW files that hold 4f electrons in the core."], "structure": {"cell": {"a": 8.143, "b": 14.094, "c": 8.482, "beta": 108.65}, "sites": [["Tl", "2a", 0, 0, 0], ["Tl", "4g", 0, 0.3308, 0], ["Nd", "2d", 0, 0.5, 0.5], ["Ac", "4h", 0, 0.1662, 0.5], ["Te", "4i", 0.2557, 0, 0.7315], ["Te", "8j", 0.2368, 0.3391, 0.7283]], "relaxed_in": "r²SCAN+rVV10", "before_relaxation": {"source": "a calculated one from the Alexandria database", "space_group": "C2/m", "cell": {"a": 8.203, "b": 14.199, "c": 8.606, "beta": 108.52}, "sites": [["Tl", "2a", 0, 0, 0], ["Tl", "4g", 0, 0.3315, 0], ["Nd", "2d", 0, 0.5, 0.5], ["Ac", "4h", 0, 0.1663, 0.5], ["Te", "4i", 0.2538, 0, 0.7272], ["Te", "8j", 0.236, 0.3389, 0.7247]]}}, "values": {"formation_energy_eV_per_atom": -1.3, "energy_above_hull_meV_per_atom": 20, "band_gap_eV": 1.22, "gap_is_direct": false, "least_direct_gap_eV": 1.97, "density_g_per_cm3": 7.12, "volume_Å3_per_atom": 38.43, "magnetic_order_without_4f_moments": "none", "formation_energy_with_spin_orbit_eV_per_atom": -1.255, "band_gap_with_spin_orbit_eV": 1.12, "least_direct_gap_with_spin_orbit_eV": 1.74, "dimensions_of_bonding": 3, "is_polar": false, "nearest_neighbours_Å": {"Nd–Te": 3.2, "Ac–Te": 3.32, "Tl–Te": 3.45}, "neighbours": {"Tl1": "6 Te (4 at 3.45 and 2 at 3.54 Å) [TlTe₆ octahedron, angles 82 to 98°]", "Tl2": "6 Te (4 at 3.45 and 2 at 3.53 Å) [TlTe₆ octahedron, angles 82 to 96°]", "Nd": "6 Te (4 at 3.20 and 2 at 3.21 Å) [NdTe₆ octahedron]", "Ac": "6 Te (4 at 3.32 and 2 at 3.33 Å) [AcTe₆ octahedron, angles 86 to 92°]", "Te1": "1 Nd at 3.21 Å, 2 Ac at 3.33 Å and 3 Tl (2 at 3.45 and 1 at 3.54 Å)", "Te2": "1 Nd at 3.20 Å, 2 Ac at 3.32 Å and 3 Tl (2 at 3.45 and 1 at 3.53 Å)"}, "lowest_mixture_of_other_formulas": [{"formula": "TlAc5Te8", "space_group": "I-4", "share_of_atoms": 0.467, "formation_energy_eV_per_atom": -1.781, "structure_is_by_analogy": true}, {"formula": "Tl9NdTe6", "space_group": "I4/m", "share_of_atoms": 0.267, "formation_energy_eV_per_atom": -0.578, "structure_is_by_analogy": true}, {"formula": "TlNdTe2", "space_group": "R-3m", "share_of_atoms": 0.267, "formation_energy_eV_per_atom": -1.254, "structure_is_from": "the Materials Project"}], "energy_above_that_mixture_meV_per_atom": 20}, "notes_on_the_results": {"notes": ["Through its 6 Te, each Tl shares edges with 6 Tl, 2 Nd and 4 Ac, and corners with 2 Nd and 4 Ac. Through its 6 Te, Nd shares edges with 6 Tl and 6 Ac, and corners with 6 Tl. Through its 6 Te, Ac shares edges with 6 Tl, 3 Nd and 3 Ac, and corners with 6 Tl.", "The formation energy is relative to hcp Tl, double hcp Nd, fcc Ac and trigonal Te.", "No moments survive from a start with parallel spins.", "The band gap is indirect, from the zone-boundary point k = (0, 0, 0.5) to the zone-boundary point k = (0.5, 0.5, −0.5). The least direct gap lies at the zone-boundary point k = (0, 0, 0.5). Here k is in the reciprocal axes of the conventional cell.", "In VASP's r²SCAN, the gap with spin–orbit coupling is 1.16 eV, against 1.27 eV without it. Its band edges weren't searched for again with spin–orbit coupling, so its gap with that may be too wide."]}, "run_times": {"relaxation_and_ground_state": ["The learned potential PET-OMat, first guess at the structure, which DFT may not use (12 atoms): 7 s on 4 vCPUs (Intel Xeon).", "Our DFT code, r²SCAN+rVV10 single point (12 atoms, 3×3×3 k-mesh, spin-polarised): 1.9 min on 4 vCPUs (Intel Xeon).", "Our DFT code, r²SCAN+rVV10 relaxation, 2 runs (12 atoms): 44 s (100 k-points, 2 steps) and 80 s (3×3×3 k-mesh, 6 steps) on 16 vCPUs (Intel Xeon).", "Our DFT code, r²SCAN+rVV10 single point with band energies, 3 runs (12 atoms, 3×3×3 k-mesh): from 32 s (bands at 37 k-points) to 49 s (bands at 76 k-points) on 16 vCPUs (Intel Xeon), summing to 2.1 min."]}}